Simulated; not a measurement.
{"title": "Si₂H₆(g) → SiH₃* + SiH₃*, at an adatom and the nearest rest atom (bare Ge and bare Ge) on Ge(111)-2×2 with adatoms", "sort": "dissociative adsorption", "process": "epitaxy on Ge from the vapour, or its doping, pretreatment or contamination", "equation": "Si₂H₆(g) → SiH₃* + SiH₃*", "surface": "Ge(111)-2×2 with adatoms: one adatom over a second-layer atom (the T4 site) and one rest atom in each 2×2 unit, as a model of the clean face's larger reconstruction. It is clean. The site is an adatom and the nearest rest atom (Ge and Ge), which are bare. In the equation, * marks a group on the surface.", "molecules": ["disilane"], "series": [{"series": "dissociative adsorption, as the crystal changes (reaction: Si₂H₆(g) → SiH₃* + SiH₃*; face: (111)-2×2 with adatoms; cover of the other sites: none; site: an adatom and the nearest rest atom)", "what_changes": "the crystal", "here": "Ge, at an adatom and the nearest rest atom (bare Ge and bare Ge)"}, {"series": "dissociative adsorption, as the reaction changes (crystal: Ge; face: (111)-2×2 with adatoms; cover of the other sites: none; at an adatom and the nearest rest atom (bare Ge and bare Ge))", "what_changes": "the reaction", "here": "Si₂H₆(g) → SiH₃* + SiH₃*"}], "method": {"slab": "The slab has 8 atomic layers, and was built at the bulk's r²SCAN+rVV10 lattice constants. Its lowest two layers are held, as is the underside's ending of H. The top's reconstruction and cover were chosen, and weren't tested against others. For this record DFT relaxed all but the 36 held atoms of the slab's 111 (Ge₉₉H₁₂), in a periodic cell of 13.86 by 13.86 Å at 60° (1.66 nm²) that is 30 Å high.", "dft": "Plane-wave PAW DFT in our DFT code, with a cutoff of 510 eV (around which the plane waves fade out), a 2×2 mesh of k-points shifted from Γ by 0.5 and 0.5 of a step, Gaussian smearing of 0.02 eV and a dipole correction. Each gas is one molecule in a box, at the same cutoff. Structures were converged on r²SCAN+rVV10's own forces, to 0.03 eV/Å unless a doubt says otherwise, by our optimiser, in which a learned potential only chooses the next point. Each energy is then a single point with a search for lower electronic states, magnetic ones included. The values in HSE06-D3(BJ), rev-vdW-DF2 and RPBE are such single points on r²SCAN+rVV10's structures, and not those methods' own minima or saddles. RPBE has no dispersion term, so can put a state that dispersion binds, as it does a large adsorbed molecule, far too high.", "search": "Paths were searched with the potential PET-MAD (PET-MAD-S 1.6, learned from r²SCAN without spin), with D3(BJ) added. From 4 choices of reacting atoms it relaxed 104 poses with the bonds half made, tried to climb from 19 of them to saddles, and drove the bonds from 10 other starts, and found 9 paths, repeats included. The choices were of these sorts: SiH₃ goes to the Ge adatom and SiH₃ to the Ge rest atom; SiH₃ goes to the Ge rest atom and SiH₃ to the Ge adatom. 3 of the lowest paths were then tried in DFT. The record gives one that runs downhill from the gas if there is one, and otherwise the lowest, preferring those without side reactions. Each saddle has a negative curvature in DFT, and was followed down on both sides. A lower path, or another reaction altogether, may exist. Any barrier between the gas and the path's start wasn't searched for in DFT.", "zero_point_terms": "They are harmonic, from the vibrations of 17 atoms at and around the reacting bonds, with all the others held. Each is for r²SCAN+rVV10's own states, and needn't suit a method whose value is between others.", "warnings": "The optimiser's points go through the program's interface for dynamics, which can warn of a trajectory's energy whenever the search jumps to an unrelated structure. A real change of electronic state at a given structure shows against its single point, and is then listed as a doubt."}, "known_errors": ["This sort of step missed our check against measurements. Against 3 measured activation energies of hydrides' and HCl's sticking on Si(001) and Ge(001), with zero-point terms added and the lowest of our mechanisms for each, r²SCAN+rVV10 was off by 0.33 eV on average (98% of their mean size), and too low in each. On the same structures the error was 0.26 eV (77%) in HSE06-D3(BJ), 0.21 eV (62%) in rev-vdW-DF2, 0.19 eV (57%) in RPBE. An apparent activation energy of sticking is only a rough measure of the saddle's energy from the gas.", "In 94 random steps of this kind, a second search with two to four times the tries found a path more than 0.1 eV lower, or one with no barrier, in 6, where barriers averaged 1.0 eV. Six slower ones hadn't ended, and neither search can find a mechanism that wasn't among its routes.", "On our structures, mostly of non-metals, VASP's single points repeated 133 of r²SCAN+rVV10's barriers to 0.008 eV on average (1% of their mean size), and 159 reaction energies to 0.012 eV (1%). A finer k-mesh moved such values by under 0.01 eV on average (under 1%), and by 0.17 eV at most.", "Energies are electronic ones, extrapolated to no smearing, with no zero-point, thermal or entropy terms and no spin–orbit coupling. They hold for this slab and coverage, and the slab's size wasn't varied for this case."], "reacting_bonds": {"site_and_mechanism": "SiH₃ goes to the Ge adatom and SiH₃ to the Ge rest atom", "bonds_to_form": ["Si112–Ge110", "Si113–Ge3"], "bonds_to_break": ["Si112–Si113"]}, "outcome": "One saddle was found on the path.", "values": [{"quantity": "barrier", "definition": "The energy of the saddle less that of the path's start.", "eV": {"r²SCAN+rVV10": 0.78, "HSE06-D3(BJ)": 0.84, "rev-vdW-DF2": 0.9, "RPBE": 0.9}, "agreement": "The slab's 3 methods with dispersion span 0.12 eV, or 15% of r²SCAN+rVV10's value.", "zero_point_term_to_add_eV": {"r²SCAN+rVV10": -0.03}}, {"quantity": "saddle's energy from the gas", "definition": "The energy of the saddle less that of the reactants apart. It's negative where the saddle lies below the gas's level.", "eV": {"r²SCAN+rVV10": 0.43, "HSE06-D3(BJ)": 0.31, "rev-vdW-DF2": 0.55, "RPBE": 1.11}, "agreement": "The slab's 3 methods with dispersion agree on the sign, and span 0.24 eV, or 56% of r²SCAN+rVV10's value. RPBE, without dispersion, has the same sign as r²SCAN+rVV10.", "zero_point_term_to_add_eV": {"r²SCAN+rVV10": -0.02}}, {"quantity": "reverse barrier", "definition": "The energy of the saddle less that of the path's end.", "eV": {"r²SCAN+rVV10": 1.74, "HSE06-D3(BJ)": 1.86, "rev-vdW-DF2": 1.52, "RPBE": 1.64}, "agreement": "The slab's 3 methods with dispersion span 0.34 eV, or 20% of r²SCAN+rVV10's value.", "zero_point_term_to_add_eV": {"r²SCAN+rVV10": -0.05}}, {"quantity": "largest rise", "definition": "Each method's own largest rise from one state to a later one, between the reactants and the products, among the states that it calculated. In r²SCAN+rVV10 it's from the path's start to the saddle.", "eV": {"r²SCAN+rVV10": 0.78, "HSE06-D3(BJ)": 0.84, "rev-vdW-DF2": 0.9, "RPBE": 1.11}, "agreement": "The slab's 3 methods with dispersion span 0.12 eV, or 15% of r²SCAN+rVV10's value.", "zero_point_term_to_add_eV": {"r²SCAN+rVV10": -0.03}}, {"quantity": "adsorption energy", "definition": "The energy of the path's start less that of the reactants apart. It's negative where the gas binds, before it reacts. Only places near the reacting sites were searched.", "eV": {"r²SCAN+rVV10": -0.35, "HSE06-D3(BJ)": -0.54, "rev-vdW-DF2": -0.35, "RPBE": 0.21}, "agreement": "The slab's 3 methods with dispersion agree on the sign, and span 0.19 eV, or 54% of r²SCAN+rVV10's value. RPBE, without dispersion, has the opposite sign to r²SCAN+rVV10.", "zero_point_term_to_add_eV": {"r²SCAN+rVV10": 0.01}}, {"quantity": "reaction energy", "definition": "The energy of the path's end less that of the reactants apart. It's negative where the step releases energy. The product is the minimum in which this path ends, and may not be the lowest.", "eV": {"r²SCAN+rVV10": -1.31, "HSE06-D3(BJ)": -1.55, "rev-vdW-DF2": -0.97, "RPBE": -0.53}, "agreement": "The slab's 3 methods with dispersion agree on the sign, and span 0.58 eV, or 44% of r²SCAN+rVV10's value. RPBE, without dispersion, has the same sign as r²SCAN+rVV10.", "zero_point_term_to_add_eV": {"r²SCAN+rVV10": 0.03}}], "rate_constants": {"about": "log₁₀ of rates in s⁻¹ over one saddle at one site, by harmonic transition-state theory. Each takes its method's energies, and r²SCAN+rVV10's quantum vibrations of the atoms that the zero-point terms cover, with those under 50 cm⁻¹ raised to that. The spread is that of the methods with dispersion. It isn't the whole error, since tunnelling, other paths, anharmonic motion and the other atoms' entropy are left out. None is given where a barrier is too low for the theory, or from a molecule that the method binds by under 3kT. They haven't been checked against measurements, and aren't rates of growth or etching.", "tables": [{"of": "From the gas over the saddle. It's for a free site and an ideal gas at 1 Torr, and holds while adsorbed molecules mostly desorb again. None is given where they would mostly fill the site.", "rates": [{"celsius": 300, "log10_per_second": {"r²SCAN+rVV10": -2.1, "HSE06-D3(BJ)": -1.0, "rev-vdW-DF2": -3.2, "RPBE": -8.1}, "spread_in_decades": 2.2}, {"celsius": 400, "log10_per_second": {"r²SCAN+rVV10": -1.4, "HSE06-D3(BJ)": -0.6, "rev-vdW-DF2": -2.3, "RPBE": -6.5}, "spread_in_decades": 1.7}, {"celsius": 500, "log10_per_second": {"r²SCAN+rVV10": -0.9, "HSE06-D3(BJ)": -0.2, "rev-vdW-DF2": -1.7, "RPBE": -5.4}, "spread_in_decades": 1.5}]}, {"of": "From the path's start over the saddle. The molecule can desorb instead, so this doesn't rank gases by how readily they react.", "rates": [{"celsius": 300, "log10_per_second": {"r²SCAN+rVV10": 4.6, "HSE06-D3(BJ)": 4.0, "rev-vdW-DF2": 3.5, "RPBE": null}, "spread_in_decades": 1.1}, {"celsius": 400, "log10_per_second": {"r²SCAN+rVV10": 5.5, "HSE06-D3(BJ)": 5.1, "rev-vdW-DF2": 4.6, "RPBE": null}, "spread_in_decades": 0.9}, {"celsius": 500, "log10_per_second": {"r²SCAN+rVV10": 6.3, "HSE06-D3(BJ)": 5.8, "rev-vdW-DF2": 5.5, "RPBE": null}, "spread_in_decades": 0.8}]}, {"of": "Backwards from the path's end over the saddle.", "rates": [{"celsius": 300, "log10_per_second": {"r²SCAN+rVV10": -2.8, "HSE06-D3(BJ)": -3.9, "rev-vdW-DF2": -0.9, "RPBE": -2.0}, "spread_in_decades": 3.0}, {"celsius": 400, "log10_per_second": {"r²SCAN+rVV10": -0.6, "HSE06-D3(BJ)": -1.5, "rev-vdW-DF2": 1.0, "RPBE": 0.2}, "spread_in_decades": 2.5}, {"celsius": 500, "log10_per_second": {"r²SCAN+rVV10": 1.1, "HSE06-D3(BJ)": 0.3, "rev-vdW-DF2": 2.5, "RPBE": 1.7}, "spread_in_decades": 2.2}]}]}, "states": {"about": "All of these are r²SCAN+rVV10's, unless a key names another method. An atom's number is its place in the cell, and a bonded neighbour is any atom within about 1.3 times the sum of the covalent radii, which at a saddle can be a mere contact. Energies count from the surface before the step, with any arriving gas far away. An imaginary wavenumber is from DFT's curvature along a direction that the optimiser's model gave, so its size is a lower limit. Stiff vibrations are the harmonic ones above 1300 cm⁻¹, of the atoms around the reacting bonds alone. Bader's charges are left out where their basins were doubtful, and on a slab with covalent bonds between like atoms, where their signs can mislead. Löwdin's are on another scale, and are too positive by the electrons that their orbitals miss, as their mean shows. A slab's gap and edges are those of the whole thin slab at its k-points, surface states and underside included, so they aren't the material's own. Those points omit Γ, so they can overstate even the slab's gap, and serve only to compare states. Where a molecule has no bound empty level, its LUMO is a state of its box. The dipole is the whole cell's, and is positive where its positive end is on top.", "in_order": [{"state": "the surface before the step", "is": "a minimum", "bonded_neighbours_Å": {"Ge3": "Ge14 2.48, Ge17 2.48, Ge15 2.48", "Ge110": "Ge16 2.59, Ge2 2.62, Ge4 2.63, Ge6 2.63"}, "loewdin_charges_e": {"Ge3": -0.09, "Ge110": 0.11, "mean of all atoms": 0.03}, "gap_eV": {"r²SCAN+rVV10": 0.6, "HSE06-D3(BJ)": 0.87}, "band_edges_from_the_vacuum_eV": {"r²SCAN+rVV10": {"highest_filled": -4.81, "lowest_empty": -4.21}, "HSE06-D3(BJ)": {"highest_filled": -4.88, "lowest_empty": -4.01}}, "dipole_e_Å": -0.26}, {"state": "the arriving gas", "is": "a molecule of Si₂H₆", "lengths_Å": {"Si112–Si113": 2.34}, "stiff_vibrations_per_cm": [2209, 2214, 2215, 2216, 2224, 2225], "bonded_neighbours_Å": {"Si112": "H117 1.48, H118 1.48, H119 1.48, Si113 2.34", "Si113": "H116 1.48, H115 1.48, H114 1.48, Si112 2.34"}, "loewdin_charges_e": {"Si112": 0.4, "Si113": 0.4, "mean of all atoms": 0.05}, "homo_lumo_gap_eV": {"r²SCAN+rVV10": 7.19, "HSE06-D3(BJ)": 7.45}}, {"state": "the path's start", "is": "a minimum", "energy_eV": -0.35, "lengths_Å": {"Si112–Ge110": 4.65, "Si113–Ge3": 5.0, "Si112–Si113": 2.33}, "stiff_vibrations_per_cm": [2189, 2196, 2200, 2205, 2213, 2216], "bonded_neighbours_Å": {"Ge3": "Ge14 2.48, Ge17 2.48, Ge15 2.49", "Ge110": "Ge16 2.59, Ge4 2.63, Ge2 2.63, Ge6 2.63", "Si112": "H118 1.49, H117 1.49, H119 1.49, Si113 2.33", "Si113": "H114 1.49, H116 1.49, H115 1.49, Si112 2.33"}, "loewdin_charges_e": {"Ge3": -0.1, "Ge110": 0.11, "Si112": 0.39, "Si113": 0.37, "mean of all atoms": 0.03}, "gap_eV": {"r²SCAN+rVV10": 0.59, "HSE06-D3(BJ)": 0.87}, "dipole_e_Å": -0.24}, {"state": "the saddle", "is": "a saddle", "energy_eV": 0.43, "lengths_Å": {"Si112–Ge110": 2.8, "Si113–Ge3": 2.69, "Si112–Si113": 2.6}, "angles_deg": {"Si113–Si112–Ge110": 75, "Si112–Si113–Ge3": 156}, "imaginary_wavenumber_per_cm": 261, "stiff_vibrations_per_cm": [2070, 2122, 2159, 2170, 2196, 2236], "bonded_neighbours_Å": {"Ge3": "Ge17 2.45, Ge14 2.45, Ge15 2.46, Si113 2.69", "Ge110": "Ge6 2.61, Ge2 2.63, Ge4 2.68, Ge16 2.73, Si112 2.80", "Si112": "H119 1.49, H117 1.49, H118 1.50, Si113 2.60, Ge110 2.80", "Si113": "H114 1.48, H115 1.49, H116 1.49, Si112 2.60, Ge3 2.69"}, "loewdin_charges_e": {"Ge3": -0.06, "Ge110": 0.12, "Si112": 0.28, "Si113": 0.41, "mean of all atoms": 0.03}, "gap_eV": {"r²SCAN+rVV10": 0.56, "HSE06-D3(BJ)": 0.83}, "dipole_e_Å": -0.31}, {"state": "the path's end", "is": "a minimum", "energy_eV": -1.31, "lengths_Å": {"Si112–Ge110": 2.4, "Si113–Ge3": 2.38, "Si112–Si113": 4.92}, "stiff_vibrations_per_cm": [2192, 2204, 2205, 2208, 2220, 2222], "bonded_neighbours_Å": {"Ge3": "Si113 2.38, Ge15 2.43, Ge14 2.43, Ge17 2.43", "Ge110": "Si112 2.40, Ge6 2.59, Ge4 2.60, Ge2 2.60, Ge16 2.91", "Si112": "H117 1.48, H119 1.48, H118 1.48, Ge110 2.40", "Si113": "H115 1.49, H116 1.49, H114 1.49, Ge3 2.38"}, "loewdin_charges_e": {"Ge3": -0.03, "Ge110": 0.03, "Si112": 0.44, "Si113": 0.42, "mean of all atoms": 0.03}, "gap_eV": {"r²SCAN+rVV10": 0.52, "HSE06-D3(BJ)": 0.79}, "dipole_e_Å": -0.12}]}, "structures": {"about": "Positions in Å of the reacting groups and the atoms that hold them, with the vacuum along +z. The slab is periodic in its plane, so two bonded atoms may be printed a cell apart. The minima and saddles are r²SCAN+rVV10's.", "the path's start": "Ge2 9.29 0.10 18.03; Ge3 5.77 2.01 18.77; Ge4 12.59 2.01 18.03; Ge6 9.28 3.93 18.04; Ge14 6.84 0.15 17.51; Ge15 3.63 2.01 17.51; Ge16 10.38 2.02 16.88; Ge17 6.84 3.86 17.50; Ge110 10.39 2.01 19.47; Si112 9.69 5.89 21.95; Si113 7.40 5.87 21.50; H114 6.60 5.74 22.75; H115 7.01 7.13 20.81; H116 7.06 4.72 20.62; H117 10.44 6.13 20.69; H118 10.02 6.97 22.91; H119 10.13 4.59 22.52", "the saddle": "Ge2 9.30 0.13 18.04; Ge3 5.80 2.00 18.49; Ge4 12.53 2.02 18.13; Ge6 9.31 3.89 18.05; Ge14 6.89 0.09 17.42; Ge15 3.54 2.01 17.52; Ge16 10.41 2.02 16.86; Ge17 6.89 3.93 17.43; Ge110 10.28 2.01 19.59; Si112 9.37 2.04 22.24; Si113 7.23 2.03 20.77; H114 6.21 1.82 21.82; H115 7.48 3.44 20.41; H116 7.72 0.79 20.10; H117 10.44 3.08 22.32; H118 8.48 2.39 23.40; H119 9.97 0.72 22.56", "the path's end": "Ge2 9.39 0.21 18.12; Ge3 5.77 2.00 18.23; Ge4 12.46 2.00 18.11; Ge6 9.39 3.81 18.12; Ge14 6.96 0.02 17.47; Ge15 3.47 2.01 17.44; Ge16 10.39 2.01 16.77; Ge17 6.96 3.98 17.47; Ge110 10.40 2.01 19.69; Si112 10.44 2.06 22.08; Si113 5.75 1.96 20.61; H114 4.44 1.44 21.09; H115 5.95 3.33 21.15; H116 6.84 1.08 21.10; H117 11.37 3.14 22.52; H118 9.08 2.34 22.61; H119 10.92 0.76 22.60"}, "run_times": ["relaxations with the learned potential PET-MAD and D3(BJ) (111 atoms): 57 s on 8 vCPUs (AMD EPYC).", "search for the step's paths with the learned potential PET-MAD and D3(BJ) (119 atoms): 4,022 s on 16 vCPUs (AMD EPYC).", "r²SCAN+rVV10 relaxation in our DFT code, with the learned potential PET-MAD choosing the steps, 4 runs (111 to 119 atoms): 97 to 473 s each on 16 vCPUs (AMD EPYC).", "r²SCAN+rVV10 single point in our DFT code, with a search for lower electronic states, 7 runs (111 to 119 atoms): 331 to 1,491 s each on 16 vCPUs (AMD EPYC, Intel Xeon, Intel Xeon 6975P-C).", "r²SCAN+rVV10 relaxation of a molecule in our DFT code, with the learned potential PET-MAD choosing the steps (8 atoms): 16 s on 8 vCPUs (AMD EPYC).", "r²SCAN+rVV10 single point of a molecule in our DFT code, with a search for lower electronic states (8 atoms): 25 s on 8 vCPUs (AMD EPYC).", "r²SCAN+rVV10 search for saddles and their ends in our DFT code, with the learned potential PET-MAD choosing the steps (119 atoms): 2,586 s on 16 vCPUs (AMD EPYC).", "rev-vdW-DF2 single point of a molecule in our DFT code, with a search for lower electronic states (8 atoms): 11 s on 8 vCPUs (AMD EPYC).", "RPBE single point of a molecule in our DFT code, with a search for lower electronic states (8 atoms): 6 s on 8 vCPUs (AMD EPYC).", "HSE06-D3(BJ) single point of a molecule in our DFT code, with a search for lower electronic states (8 atoms): 13 s on 8 vCPUs (AMD EPYC).", "rev-vdW-DF2 single point in our DFT code, with a search for lower electronic states (111 atoms): 1,041 s on 16 vCPUs (Intel Xeon).", "RPBE single point in our DFT code, with a search for lower electronic states (111 atoms): 260 s on 16 vCPUs (AMD EPYC).", "HSE06-D3(BJ) single point in our DFT code, with a search for lower electronic states (111 atoms): 1,882 s on 32 vCPUs (Intel Xeon).", "rev-vdW-DF2 single points on 3 structures in our DFT code, with a search for lower electronic states (119 atoms): 981 s on 16 vCPUs (AMD EPYC).", "RPBE single points on 3 structures in our DFT code, with a search for lower electronic states (119 atoms): 3,877 s on 16 vCPUs (Intel Xeon).", "HSE06-D3(BJ) single points on 3 structures in our DFT code, with a search for lower electronic states (119 atoms): 7,363 s on 32 vCPUs (AMD EPYC 9755).", "r²SCAN+rVV10 force constants by finite differences in our DFT code, 4 runs (111 to 119 atoms): 1,346 to 10,775 s each on 16 vCPUs (AMD EPYC, Intel Xeon).", "r²SCAN+rVV10 force constants by finite differences in our DFT code (8 atoms): 80 s on 8 vCPUs (AMD EPYC)."]}